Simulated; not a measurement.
{"formula": "Cs3Ca2US6", "space_group": "C2/m", "property": "effective masses", "method": {"name": "r²SCAN+rVV10 without spin–orbit coupling or phonons, as the bare bands' conductivity masses, averaged over each edge's carriers at 300 K", "program": "The DFT code and BoltzTraP2 26.3.1"}, "notes": ["A carrier's mass is the harmonic mean over directions.", "The distance to the next band is the least at one k-point, among the states within 0.1 eV of the edge.", "A density-of-states mass is that of one band with both spins which would hold as many carriers.", "The moments are held in their order, which a real crystal may have lost at 300 K. Another order, even of nearly the same energy, can halve or double a heavy mass.", "Values are capped at 50 mₑ. A heavier mass is only rough, and the interpolation's noise can make it far too light.", "In reality an actinide's 5f bands are much changed by spin–orbit coupling and by correlation, which are left out, so the figures for any edge that is made of them are only a rough guide.", "Coordinates of k are in the reciprocal axes of the conventional cell.", "The remaining notes are on the crystal's structure and ground state.", "A partly filled 5f shell has several states in r²SCAN, and a calculation can end in one that is up to 0.1 eV per atom above the lowest, with another gap and another ranking of the magnetic orders.", "The ground state's moments on uranium are the spins alone, without the orbital moments that spin–orbit coupling brings. The real moments on uranium, and their order, may be quite different, or they may vanish.", "r²SCAN puts the filled 5f levels of uranium too high and the empty ones too low, so the real gap may be much wider than r²SCAN's.", "With spin–orbit coupling a gap in r²SCAN+rVV10 is usually too narrow, so it needn't be nearer the real one than the gap without.", "r²SCAN+rVV10 can choose the wrong magnetic order, or give one to a crystal that really has none."], "caution": "Some of these results are doubtful; see the notes after them.", "structure": {"cell": {"a": 7.12, "b": 12.319, "c": 8.322, "beta": 106.44}, "sites": [["Cs", "2a", 0, 0, 0], ["Cs", "4g", 0, 0.3255, 0], ["Ca", "4h", 0, 0.166, 0.5], ["U", "2d", 0, 0.5, 0.5], ["S", "4i", 0.2524, 0, 0.6861], ["S", "8j", 0.216, 0.3448, 0.682]], "relaxed_in": "r²SCAN+rVV10", "starting_structure": "a calculated one from the Alexandria database"}, "values": {"electron_mass_mₑ": 6.3, "electron_masses_by_direction_mₑ": {"at 15° from [10−1]": 3.7, "along b": 8.5, "at 6° from [101]": 12}, "electron_density_of_states_mass_mₑ": 8.3, "effective_density_of_conduction_states_at_300_K_per_cm3": 6e+20, "conduction_bottom_at": "zone-boundary point k = (0.5, 0.5, 0)", "distance_to_the_next_conduction_band_of_its_spin_eV": 0.0, "distance_to_the_conduction_bottom_of_the_other_spin_eV": 0.39, "hole_mass_mₑ": "over 50", "hole_masses_by_direction_mₑ": {"at 9° from [101]": "over 50", "along b": "over 50", "along [10−1]": "over 50"}, "hole_density_of_states_mass_mₑ": 22, "effective_density_of_valence_states_at_300_K_per_cm3": 2.6e+21, "valence_top_at": "Γ", "distance_to_the_next_valence_band_of_its_spin_eV": 0.63, "distance_to_the_valence_top_of_the_other_spin_eV": 0.68}, "ground_state": {"method": "r²SCAN+rVV10", "program": "dft", "energy_above_hull_meV_per_atom": 0, "magnetic_order": "ferromagnetic", "kind_of_order_is_decided_in_this_method": false}, "notes_on_the_results": {"notes": ["The valence band comes within 0.02 eV of its top at the zone-boundary point k = (0.5, 0.5, 0) too.", "Holes, whose edge lies at Γ: 2600 mₑ at 9° from [101], 5300 along b and 8300 along [10−1], with a harmonic mean of 4400. Their band comes within 0.02 eV of that edge at the zone-boundary point k = (0.5, 0.5, 0), where the gap counts as direct. Their density-of-states mass, that of one band with both spins which would hold as many carriers as all their valleys do, is 22.3 mₑ. At the edge's own wavevector, the next band of its spin lies 0.99 eV lower. Among the states within 0.1 eV of the edge, that vertical distance falls to about 0.63 eV. The other spin's edge lies about 0.68 eV lower.", "HSE06 puts the conduction bottom at zone-boundary point k = (0, 0, 0.5), so the electrons' masses may differ from these.", "HSE06 puts the valence top at zone-boundary point k = (0, 1, 0.5), so the holes' masses may differ from these.", "The gap of these bands, 1.49 eV, is well under HSE06's, 2.90, so their edges may be other states than the real ones, or have other shapes.", "The remaining notes are on the crystal's structure and ground state.", "The magnetic order is undecided, since the lowest states are too close to rank with confidence. The spins lie 7.1 Å or more apart and hardly couple, so they would be paramagnetic at all but the lowest temperatures."], "on_the_method": {"known_error": "We have no test on magnets or on bands as narrow as its electrons' and holes', whose masses depend strongly on the functional, and whose real carriers often hop as small polarons."}}, "run_times": {"this_property": ["r²SCAN+rVV10 single point with band energies, 6 runs (12 atoms, 144 k-points, spin-polarised): from 30 s (bands at 37 k-points) to 2.0 min (bands at 320 k-points) on 16 vCPUs, summing to 6.0 min.", "BoltzTraP2, band interpolation and Boltzmann transport (12 atoms, 10 bands, 352 irreducible k-points): 7 s on 4 vCPUs (AMD EPYC).", "Together these used 97 vCPU-minutes."]}}